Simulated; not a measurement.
{"formula": "La3Os2O10", "space_group": "C2/m", "property": "Mössbauer parameters", "of": {"nucleus": "189Os"}, "method": {"name": "r²SCAN", "program": "dft", "known_error": "These runs use the DFT code's usual PAW data, as the ground state did."}, "notes": ["The parameters are for atoms at rest. Velocities are for the γ ray of 36.2 keV. The coupling is eQVzz, for the ground level's tabulated quadrupole moment Q of +860 mb (Stone, IAEA, INDC(NDS)-0833, 2021).", "The hyperfine field rests on the calculated magnetic order, leaves out its orbital and dipolar parts, which can be as large, and isn't given as a value. It has hardly been tested at this nucleus, and may be several times off.", "The isomer shift is against a source of ¹⁸⁹Ir, from the density at the nucleus by a straight line that is fitted to the measured shifts of 5 sites. So few sites, none of them in an alloy, make the known error itself unsure, and three of them are complex ions, which we calculated in salts of our own choice. We haven't compared this nucleus's calculated couplings with measured ones.", "Spin–orbit coupling is left out, which can move the gradients at and beside Os. In our tests it moved some heavy elements' by next to nothing, and Bi's in Bi₂Se₃ by over half.", "The gradients are those of the magnetic state, whose order, uneven filling of the orbitals or slight distortion can give a site a gradient or an asymmetry that the structure's symmetry forbids.", "The gradient at Os depends on how its open d shell is filled, which spin–orbit coupling, left out here, can change. In our tests on four salts of Fe with nearly degenerate d orbitals, the splittings were mostly 1.6 to 3 times too large.", "A range runs over a site's atoms, which the magnetic state makes differ.", "The remaining notes are on the crystal's structure and ground state.", "The magnetic orders were compared without spin–orbit coupling, which is strong on Os, and can change which is lowest.", "r²SCAN can choose the wrong magnetic order, or give one to a crystal that really has none."], "caution": "The crystal's structure or ground state is in some doubt; see the notes after the results.", "values": {"sites": {"Os": {"isomer_shift_mm_per_s": {"from": -1.01, "to": -0.6}, "quadrupole_coupling_mm_per_s": {"from": -14.72, "to": 18.16}, "Vzz_1e21_V_per_m2": {"from": -20.7, "to": 25.5}, "asymmetry": {"from": 0.04, "to": 0.14}, "contact_hyperfine_field_T": null}}}, "structure": {"cell": {"a": 7.908, "b": 7.972, "c": 6.967, "beta": 115.77}, "sites": [["La", "2a", 0, 0, 0], ["La", "4h", 0, 0.2576, 0.5], ["Os", "4i", 0.3674, 0, 0.8232], ["O", "4i", 0.0974, 0, 0.7174], ["O", "4i", 0.3255, 0, 0.5258], ["O", "4i", 0.3587, 0, 0.1033], ["O", "8j", 0.1383, 0.263, 0.2113]], "relaxed_in": "r²SCAN", "starting_structure": "a measured one from the Crystallography Open Database"}, "ground_state": {"method": "r²SCAN", "program": "dft", "energy_above_hull_meV_per_atom": 0, "magnetic_order": "antiferromagnetic"}, "notes_on_the_results": {"notes": ["At Os the calculation gives a contact hyperfine field of size 16.3 to 50.9 T.", "By Löwdin's projections in the DFT code, Os's d orbitals hold 5.71 electrons, and dxy + dx²−y² − (dxz + dyz)/2 − dz² is +0.22, with z along the axis of Vzz. These counts move charge from anions to cations, so they compare only between sites with like neighbours, and to about 0.03 electron. A positive imbalance makes Vzz more positive, but uneven p orbitals, which aren't counted, often outweigh it.", "The remaining notes are on the crystal's structure and ground state.", "In its magnetic order, a distortion shifts atoms by up to 0.03 Å, which is averaged out in the structure that is given.", "Without a U, the gap in r²SCAN of a compound with moments on an open d shell can be several times too narrow."]}, "run_times": {"this_property": ["r²SCAN single point with electric field gradients (30 atoms, 256 k-points, spin-polarised): 11 min on 16 vCPUs (Intel Xeon).", "r²SCAN single point (30 atoms, 256 k-points, spin-polarised): 9.0 min on 16 vCPUs (AMD EPYC).", "Together these used 5.3 vCPU-hours."]}}